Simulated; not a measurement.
{"formula": "ZnS", "space_group": "F-43m", "property": "the optical frequencies, with the atoms that move in each", "method": {"name": "lattice dynamics at Γ, starting from the crystal as relaxed in optB86b-vdW", "program": "VASP 6.6.1", "run_in": "optB86b-vdW", "as_run": ["VASP calculated the vibrations at Γ from displacements in optB86b-vdW, for the relaxed crystal."], "in_general": "The harmonic frequencies at the zone centre of the primitive cell are calculated in the ground state's own method and magnetic order, for a metal or an insulator. They leave out the longitudinal shift, anharmonicity and the rest of the zone, so they can't show that a crystal is stable. Against 15 or more crystals' measurements, r²SCAN's and HSE06's highest frequency was typically 2 or 3% off, more if soft. Our DFT code gives the force constants, or VASP the forces on displaced atoms, from which our own scripts take them. The scripts impose the crystal's symmetry and the acoustic sum rule, and find the modes."}, "notes": ["VASP calculated the vibrations at Γ from displacements in optB86b-vdW, for the relaxed crystal."], "values": {"lowest_optical_vibration_at_Γ_in_cm⁻¹": 270, "highest_vibration_at_Γ_without_the_longitudinal_shift_in_cm⁻¹": 270}, "structure": {"cell": {"a": 5.403}, "sites": [["Zn", "4a", 0, 0, 0], ["S", "4c", 0.25, 0.25, 0.25]], "relaxed_in": "optB86b-vdW", "starting_structure": "a measured one from the Crystallography Open Database"}, "notes_on_the_results": {"notes": ["Optical vibrations at Γ in cm⁻¹: 270 (×3). Its kinetic energy is 67% S and 33% Zn. In a polar crystal these are the transverse frequencies.", "Each element's frequency in cm⁻¹, if one of its atoms moved in every primitive cell, all in step, with the other atoms held, as a root mean square over sites and directions: Zn 155 and S 221. That leaves out the forces between an atom and its own copies, the nearest 3.8 Å away, so an atom that moved alone could be far faster. The root mean square of all the frequencies at Γ, with the three acoustic ones as zero, is 191 cm⁻¹."]}, "run_times": {"this_calculation": ["VASP, optB86b-vdW forces in one displaced cell for Γ phonons, 2 runs (2 atoms, 7×7×7 k-mesh): 21 to 30 s each on 16 vCPUs (AMD EPYC)."]}}